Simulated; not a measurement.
{"step": "SiH3CH3* → SiH2CH3* + H*", "covered_by": "(Cp)*, 6 in the cell, or 3.6 a nm²", "abbreviations": {"Cp": "cyclopentadienyl, C5H5"}, "face": "tetragonal MoSi₂(112)", "about": "Part of a network of reactions for the thermal atomic layer deposition of MoSi2 on itself. The slab was cut from the crystal at rev-vdW-DF2's lattice (a = 3.215, c = 7.867 Å), and is 8.3 Å thick, with its lowest 57% of atoms held and Si outermost. In rev-vdW-DF2 it had the lowest surface energy of 19 endings of 9 low-index faces that aren't polar, each in its smallest cell, at chemical potentials midway between those of the film's equilibria with its two neighbouring solids. In rev-vdW-DF2's tests of this slab with Cl, CO and an adatom, a finer k-mesh than the energies' moved an energy of adsorption by up to 0.02 eV (1.8%), a wider cell (where the site was the same) by 0.03 eV (2.3%), and more held layers by 0.09 eV (7.4%), where the percentages are of those energies' mean size. Its outer atoms shift off their symmetric places, in patterns that lie within 0.02 eV a cell of one another. The film is taken to be this form of the crystal, though it may grow in another, or be amorphous.", "method": "Plane-wave PAW DFT in our DFT code. rev-vdW-DF2 made the structures and vibrations, from starts that learned potentials proposed, and r²SCAN+rVV10, optB88-vdW and RPBE are single points on those structures. optB88-vdW is close kin to rev-vdW-DF2, so their agreement shows little. RPBE has no dispersion, so it binds large fragments too weakly, to the slab and to each other. A star marks what is adsorbed. Energies are electronic, with no zero-point energy unless they say so. PET-MAD ran with D3 dispersion. The slab is Mo32Si80, with its lowest 64 atoms held, in a cell of 1.65 nm² by 27.5 Å, with a dipole correction. Its k-mesh is 2×2 shifted for structures and 2×2 shifted for energies, which are extrapolated from a Gaussian smearing of 0.2 eV. Each energy had a search for lower electronic states. rev-vdW-DF2's also tested for a magnet, and the other methods have spin only where it found one. In a bond or a structure the slab's atoms are marked (s) and the layer's (l), and z is from the slab's highest atom under the layer alone. Atoms count as bonded within 1.22 times the sum of their covalent radii plus 0.1 Å, and hollows of different stacking aren't told apart. Wavenumbers are with the slab held still, so by the reduced mass the stretch of a bond to one of its atoms is too low, by up to about half where that atom is much the lighter. The layer is held still too, so the stretch of a heavy atom's bond to one of its light atoms can be several times too low. The layer's copies are spectators, and whatever the equation names is added to them. Every structure has that same count, which stay whole on the slab but are arranged anew, and its energy is taken against the layer alone, as its own search arranged it, which needn't be the lowest way. What is added can squeeze the spectators into the rest of a small cell, which can cost more than on a wide face at this coverage. Only a metal atom that is added, bare or in a complex, may bond to spectators, and not if one of its ligands is their like. Any other bond to one counts as another species, and so as another step. Whether such a layer would form, or last at a process's temperature, isn't tested here. Each reactant and product is at its lowest found, in a cell of its own with the whole layer. But SiH3CH3* was sought by landing the free molecule, so a lower form may lie behind a barrier. A path may pass through such a form, and the values still count from the given one.", "the_layer_alone_in_rev-vdW-DF2": {"copies_by_their_bonds": {"C to 1 Si": 6}}, "search": "The learned potential PET-MAD began 18 scans and 40 guesses with the bonds half made, tried tops in 160 further arrangements of the spectators, and refined the lowest. DFT tried 2 of its lowest paths, and a lower one may exist. Moves between sites, of the spectators too, are taken to be faster than the step.", "known_errors": ["Against 15 barriers of small molecules on Ru, Rh, Ir and NiAl, derived from measurements (three are those of functionals that match molecular beams, one of them RPBE), the mean absolute error was 0.41 eV (46% of the mean size) in rev-vdW-DF2, 0.50 (55%) in r²SCAN+rVV10, 0.35 (39%) in optB88-vdW and 0.16 (18%) in RPBE. On average rev-vdW-DF2 put the 7 from the gas 0.56 eV (77%) too low, the 5 splittings on the surface 0.29 eV (31%) too low and the 3 recombinations 0.28 eV (22%) too high. In rev-vdW-DF2, 29 differences between them of over 0.2 eV (0.87 on average) were 58% off, and 86% had the right sign. So rev-vdW-DF2 missed our pass mark (0.2 eV and 25%, with differences under 50% off and 85% right in sign). RPBE met it. Trends between faces are barely tested. No measured case had a halogen, a precursor or a large ligand, or was on Mo or a silicide.", "That check is of clean faces. Among spectators only two values were checked, water's binding among O on Ru and CO's barrier to burning among O on Rh (with 0.44 of a layer, against the measured 0.5), and the mean absolute error was 0.18 eV (20% of the mean size) in rev-vdW-DF2, 0.33 (37%) in r²SCAN+rVV10, 0.18 (21%) in optB88-vdW and 0.27 (30%) in RPBE. These are too few for a pass.", "A lower arrangement may exist. A fragment that is no step's reactant has seldom had such a start.", "Of 161 random states and tops on covered faces, a search twice as long from another seed found one lower by over 0.1 eV for 29 (18%), by 1.12 eV at most, and only a higher one for 25. It found one for 1 of the 2 that had none.", "In 14 random cases with no spin in the narrower cells, VASP's r²SCAN+rVV10 gave the saddles' heights over their two ends within 0.008 eV of this program's on average (1.0% of their mean size), and 0.04 eV at worst."], "outcome": "The top is a saddle that was converged on DFT's forces, with a negative curvature along its mode. DFT relaxations from its two sides gave the structures before and after it. Those could stop at 0.05 eV/Å, so either may be a shelf and no true minimum.", "top_above_the_reactants_eV": {"covered": {"rev-vdW-DF2": 1.09, "r²SCAN+rVV10": 1.04, "optB88-vdW": 1.15, "RPBE": 1.64, "range": "0.60 eV, 49% of their mean size (0.11 eV without RPBE)"}, "clean": {"rev-vdW-DF2": 0.37, "r²SCAN+rVV10": 0.36, "optB88-vdW": 0.45, "RPBE": 0.51}}, "top_above_the_free_molecule_eV": {"covered": {"rev-vdW-DF2": 0.78, "r²SCAN+rVV10": 0.73, "optB88-vdW": 0.74, "RPBE": 1.85, "range": "1.12 eV, 109% of their mean size (0.05 eV without RPBE)", "signs": "agree"}, "clean": {"rev-vdW-DF2": 0.05, "r²SCAN+rVV10": 0.05, "optB88-vdW": 0.07, "RPBE": 0.65}}, "top_above_the_products_eV": {"covered": {"rev-vdW-DF2": 1.09, "r²SCAN+rVV10": 1.29, "optB88-vdW": 0.98, "RPBE": 1.01, "range": "0.31 eV, 28% of their mean size (0.31 eV without RPBE)"}, "clean": {"rev-vdW-DF2": 1.44, "r²SCAN+rVV10": 1.6, "optB88-vdW": 1.51, "RPBE": 1.6}}, "reaction_energy_eV": {"covered": {"rev-vdW-DF2": 0.0, "r²SCAN+rVV10": -0.24, "optB88-vdW": 0.17, "RPBE": 0.63, "range": "0.87 eV, 335% of their mean size (0.41 eV without RPBE)", "signs": "differ"}, "clean": {"rev-vdW-DF2": -1.07, "r²SCAN+rVV10": -1.24, "optB88-vdW": -1.06, "RPBE": -1.1}}, "rise_of_the_top_from_the_clean_face_eV": {"rev-vdW-DF2": 0.73, "r²SCAN+rVV10": 0.68, "optB88-vdW": 0.67, "RPBE": 1.2, "range": "0.53 eV, 65% of their mean size (0.06 eV without RPBE)", "signs": "agree"}, "rates": {"about": "By transition-state theory, at kT/h over the highest in free energy of the top and the two sides, with no tunnelling, diffusion or count of equivalent paths. Where two fragments meet, a constant is per site, and is to be multiplied by both coverages. The adsorbate's atoms vibrate harmonically on a rigid slab, with imaginary modes and those under 50 cm⁻¹ raised to that, which understates the entropy of what is loosely bound. They leave out the layer's own vibrations and the entropy of its arrangements.", "°C": [200, 300, 400], "forward": {"rev-vdW-DF2_zero_point_change_to_the_top_eV": -0.06, "rev-vdW-DF2_prefactor_over_the_top_at_300_°C_per_s": "1.4e+11", "log10_rate_constant_per_s": {"rev-vdW-DF2": [0.2, 2.1, 3.5], "r²SCAN+rVV10": [0.6, 2.5, 3.8], "optB88-vdW": [-0.5, 1.6, 3.0], "RPBE": [-5.7, -2.7, -0.7], "range": [6.3, 5.2, 4.5], "range_without_RPBE": [1.1, 0.9, 0.8]}}, "backward": {"rev-vdW-DF2_zero_point_change_to_the_top_eV": -0.01, "rev-vdW-DF2_prefactor_over_the_top_at_300_°C_per_s": "1.5e+13", "log10_rate_constant_per_s": {"rev-vdW-DF2": [1.7, 3.7, 5.1], "r²SCAN+rVV10": [-0.5, 1.9, 3.6], "optB88-vdW": [2.8, 4.6, 5.9], "RPBE": [2.4, 4.3, 5.7], "range": [3.3, 2.7, 2.3], "range_without_RPBE": [3.3, 2.7, 2.3]}}, "from_the_gas": {"about": "Of an ideal gas that is trapped at every collision, and then either leaves or takes this step, on 15 sites a nm². It assumes a free way to where the path begins, which may be a ready hole in the layer, so the real chance may be orders of magnitude lower.", "collisions_per_site_and_s_at_10_Pa": [12000.0, 11000.0, 10000.0], "log10_chance_per_collision_if_the_way_in_is_free": {"rev-vdW-DF2": [-12.3, -10.8, -9.6], "r²SCAN+rVV10": [-11.7, -10.3, -9.2], "optB88-vdW": [-11.9, -10.4, -9.3], "RPBE": [-23.6, -20.1, -17.6], "range": [11.9, 9.8, 8.4], "range_without_RPBE": [0.6, 0.5, 0.4]}}}, "in_rev-vdW-DF2": {"apart": {"SiH3CH3*": "it lies clear of the slab", "SiH2CH3*": "Si to 1 Mo and 2 Si; H to 1 Si", "H*": "H to 1 Mo"}, "along_the_path": {"before": {"eV_against_the_top_on_the_structures_mesh": -0.74, "parting_Si5–H8_Å": 1.51, "bonded": "no bond to the slab"}, "top": {"eV_against_the_top_on_the_structures_mesh": 0.0, "parting_Si5–H8_Å": 2.13, "bonded": "Si to 1 Si; H to 1 Si"}, "after": {"eV_against_the_top_on_the_structures_mesh": -1.1, "parting_Si5–H8_Å": 2.7, "bonded": "Si to 1 Mo and 3 Si; H to 1 Si (×2)"}}, "at_the_top": {"bonds_to_the_slab_Å": {"Si5–Si(s)": [2.48], "H8–Si(s)": [1.56]}, "own_bonds_Å": {"C1–H2": 1.1, "C1–H3": 1.1, "C1–H4": 1.1, "C1–Si5": 1.89, "Si5–H6": 1.5, "Si5–H7": 1.49}, "bader_charge_e": -0.36, "bader_charges_e": {"C1": -0.72, "H2": 0.03, "H3": 0.03, "H4": 0.02, "Si5": 2.17, "H6": -0.64, "H7": -0.66, "H8": -0.59}, "work_function_eV": {"the_layer_alone": 4.54, "with_it": 4.43}, "wavenumbers_cm-1": "160i 92 120 134 183 215 298 438 511 646 666 685 793 840 858 1232 1394 1412 1810 2038 2149 2947 3022 3038", "to_the_nearest_spectators_Å": ["H6–H(l) 1.96", "H3–H(l) 2.27", "H7–H(l) 2.59"], "structure_Å": "C1 0.00 0.00 3.52; H2 0.52 -0.88 3.93; H3 0.73 0.82 3.45; H4 -0.79 0.31 4.22; Si5 -0.81 -0.45 1.87; H6 -0.35 -1.81 1.42; H7 -2.29 -0.44 2.08; H8 -0.44 1.59 1.41; Si(s) -0.38 1.06 -0.05; H(l) 1.47 -2.29 1.97; H(l) 1.84 2.09 1.93; H(l) -4.45 -0.56 3.51"}}, "notes": ["Some of the clean face's values are from a cell of another width.", "The two faces' tops are bound in unlike ways, so their difference includes a change of path.", "In RPBE the reactant lies above the free molecule at this structure, so barriers and rates from that state mean little there."], "run_times": ["a search for a fragment's layers with the learned potential PET-MAD (212 atoms): 7,600 s on 16 vCPUs (AMD EPYC).", "anneals by molecular dynamics, and relaxations with a learned potential, and not DFT (172 atoms): 122 s on one shared H100.", "relaxations with a learned potential, and not DFT (172 atoms): 3 s on one shared H100.", "rev-vdW-DF2 relaxation of a slab in our DFT code, 5 runs (172 atoms): 415 to 864 s each on 16 vCPUs (AMD EPYC, Intel Xeon).", "rev-vdW-DF2 single point on a slab in our DFT code, with a search for lower electronic states, 3 runs (172 to 180 atoms): 104 to 389 s each on 16 vCPUs (AMD EPYC, Intel Xeon).", "a search for a fragment's poses with the learned potential PET-MAD (120 atoms): 258 s on 16 vCPUs (AMD EPYC).", "a search for a step's saddles with the learned potential PET-MAD, 2 runs (120 to 180 atoms): 2,259 to 8,354 s each on 16 vCPUs (Intel Xeon).", "a search for a fragment's poses among spectators with the learned potential PET-MAD (180 atoms): 1,423 s on 16 vCPUs (AMD EPYC).", "rev-vdW-DF2 search for a saddle and its ends in our DFT code, with the learned potential PET-MAD choosing the steps (180 atoms): 1,731 s on 16 vCPUs (Intel Xeon).", "r²SCAN+rVV10 single point on a slab in our DFT code, with a search for lower electronic states, 2 runs (172 to 180 atoms): 201 to 267 s each on 16 vCPUs (AMD EPYC, Intel Xeon).", "optB88-vdW single point on a slab in our DFT code, with a search for lower electronic states, 2 runs (172 to 180 atoms): 65 to 79 s each on 16 vCPUs (AMD EPYC, Intel Xeon).", "RPBE single point on a slab in our DFT code, with a search for lower electronic states, 2 runs (172 to 180 atoms): 59 to 149 s each on 16 vCPUs (AMD EPYC, Intel Xeon).", "rev-vdW-DF2 force constants of an adsorbate by finite differences in our DFT code, 2 runs (180 atoms): 504 to 677 s each on 16 vCPUs (AMD EPYC, Intel Xeon)."]}